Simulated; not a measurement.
{"formula": "ZnO", "space_group": "R3m", "property": "band gap under pressure", "method": {"name": "r²SCAN, from cells of slightly less and more volume with the shape and atoms relaxed, at 0 K", "program": "dft", "known_error": "In our tests of r²SCAN on nine mostly stiff crystals without moments, the gap's dE/d ln V was on average 1.0 eV from the measured one and its dE/dP 7 meV per GPa, though a soft crystal's error per GPa can be many times that."}, "notes": ["The remaining notes are on the crystal's structure and ground state.", "The gap of an oxide of Zn, Cd, In or tetravalent Sn in r²SCAN is often half the real one."], "structure": {"cell": {"a": 3.229, "c": 23.531}, "sites": [["Zn", "3a", 0, 0, 0], ["Zn", "3a", 0, 0, 0.2221], ["Zn", "3a", 0, 0, 0.4444], ["O", "3a", 0, 0, 0.0839], ["O", "3a", 0, 0, 0.3062], ["O", "3a", 0, 0, 0.5283]], "relaxed_in": "r²SCAN", "starting_structure": "a calculated one from the Open Quantum Materials Database"}, "values": {"gap_slope_with_pressure_meV_per_GPa": 9.8, "gap_slope_with_log_volume_eV": -1.47, "least_direct_gap_slope_with_log_volume_eV": -1.47, "hydrostatic_bulk_modulus_GPa": 150}, "measured": ["Measured on ZnO (hexagonal, P63mc): bulk modulus 143.5 GPa (single crystal, 293 K, Reuss value from single-crystal elastic constants).", "Measured on ZnO (P63mc): bulk modulus 143.6 GPa (ultrasonics).", "Measured on ZnO (wurtzite, P63mc): bulk modulus 139 GPa (low-temperature limit).", "Measured on ZnO (P63mc): pressure slope of the gap 23.5 meV/GPa."], "ground_state": {"method": "r²SCAN", "program": "dft", "energy_above_hull_meV_per_atom": 0, "band_gap_eV": 1.2, "magnetic_order": "none"}, "notes_on_the_results": {"notes": ["With 2% less and more volume (steps of 0.02 in ln V), and the shape and atoms relaxed, the pressure changes by +3.14 and −2.87 GPa, which is a bulk modulus of 150 GPa. Each 1% of volume changes a by 0.33% and c by 0.33%.", "The r²SCAN gap changes by +29 meV when squeezed and by −30 meV when stretched, so dE/d ln V is −1.47 eV and dE/dP is 9.8 meV per GPa.", "The gap stays direct, so the least direct gap has nearly the same slope."]}, "run_times": {"this_property": ["r²SCAN relaxation in a fixed cell, 5 runs (6 atoms, 675 k-points): from 10 s (1 step) to 17 s (4 steps) on 4 vCPUs (AMD EPYC), summing to 65 s.", "r²SCAN single point with band energies, 3 runs (6 atoms, bands at 56 k-points): from 6 s (144 k-points) to 6 s (121 k-points) on 4 vCPUs (AMD EPYC), summing to 18 s.", "Together these used 5.5 vCPU-minutes."]}}